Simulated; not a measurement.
{"formula": "InGaP2", "space_group": "P-4m2", "property": "refractive index and optical absorption", "method": {"name": "r²SCAN by independent particles, moved to HSE06's gap, without excitons, local fields, phonons or spin–orbit coupling", "program": "dft", "known_error": "In our tests on 54 crystals with direct gaps over 1.2 eV, it missed the refractive index measured below the gap by 3% on average, while Abbe numbers were about a quarter too high, and absorption near the edge was often only half the measured."}, "notes": ["The onsets share the error of HSE06's gap. In our tests on 150 semiconductors to which it gave 1 to 4 eV, HSE06 missed the measured gap by 0.3 eV on average, and was up to about 1 eV too narrow in ionic ones.", "The remaining notes are on the crystal's structure and ground state.", "The gap in r²SCAN is typically 20 to 30% too narrow, by our tests."], "caution": "Some of these results are doubtful; see the notes after them.", "values": {"refractive_index_at_long_wavelengths": 3.01, "electronic_permittivity": 9.07, "refractive_index_at_589_nm": 3.42, "refractive_index_at_589_nm_by_polarisation": {"across c": 3.4, "along c": 3.45}, "birefringence_at_long_wavelengths": 0.016, "birefringence_at_589_nm": 0.054, "abbe_number": null, "onset_of_direct_absorption_at_1_per_μm_eV": 1.85, "onset_above_band_gap_eV": 0.1, "onset_of_direct_absorption_at_10_per_μm_eV": 2.89, "direct_absorption_at_589_nm_per_μm": 2.7, "efficiency_of_an_ideal_solar_cell_0.5_μm_thick_by_direct_absorption_percent": 24.3}, "structure": {"cell": {"a": 4.002, "c": 5.718}, "sites": [["In", "1a", 0, 0, 0], ["Ga", "1c", 0.5, 0.5, 0.5], ["P", "2g", 0, 0.5, 0.2714]], "relaxed_in": "r²SCAN", "starting_structure": "an ordered model of a disordered alloy, made by putting other elements into a structure from the Materials Project or the Crystallography Open Database and relaxing it with the learned potential PET-OMat"}, "ground_state": {"method": "r²SCAN", "program": "dft", "energy_above_hull_meV_per_atom": 29, "magnetic_order": "none"}, "notes_on_the_results": {"notes": ["Every transition is moved up by 0.40 eV, which makes the least direct gap 1.76 eV, as in HSE06. That is also its band gap.", "The transition across r²SCAN's least direct gap, at Γ, is allowed: its Kane energy 2|p|²/m is 7.47 eV, as a mean over polarisations (11 across c and 0.00 along c). That is summed over the 2 transitions within about 0.03 eV of the lowest.", "Some polarisation reaches 1 per μm at 1.80 eV, and at 1.98 eV all of them do, a spread of 0.18 eV. By axis, it is first reached at 1.80 eV across c and 1.98 eV along c.", "Up to 9 eV, the mean ε₂, smoothed, has a peak of 27 at 5.0 eV.", "Light of 589 nm lies above the direct gap, so the index there is the real part of a complex one, which we haven't tested and which can change fast with the wavelength. The mean index rises by 0.2328 from 656 to 486 nm, for an Abbe number of 10.4, which doesn't count, since the crystal absorbs at or near those wavelengths.", "Sunlight (AM1.5G) offers 20.9 mA/cm² above the band gap of 1.76 eV, of which a film 500 nm thick on a mirror, with no reflection at its front, absorbs 18.2. With only the radiative loss of a perfect absorber with that gap, a film's efficiency would be 24.3%.", "The remaining notes are on the crystal's structure and ground state.", "Another structure of this formula, one from Alexandria in space group I-42d, lies 17 meV per atom below the crystal."]}, "run_times": {"this_property": ["HSE06 single point with band energies (4 atoms, 245 k-points, bands at 1 k-point): 12 s on 16 vCPUs (Intel Xeon 6975P-C).", "r²SCAN single point with independent-particle optics, 2 runs (4 atoms, 245 k-points): 5 s (1 k-point for the optics, 7 empty bands) and 19 s (18 empty bands) on 4 vCPUs (AMD EPYC).", "Together these used 4.8 vCPU-minutes."]}}